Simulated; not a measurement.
{"formula": "ThBi", "space_group": "Pm-3m", "property": "plasma frequency and Fermi velocity", "method": {"name": "r²SCAN+rVV10", "program": "The DFT code and BoltzTraP2 26.3.1", "known_error": "In our tests on 28 metals, its plasma frequencies missed the measured ones by 13% in the median and were mostly too high, most of all in the magnets Fe and FeSn, at 1.7 and 2.6 times the measured."}, "notes": ["BoltzTraP2 interpolated the bands from 140 irreducible k-points. The sums over the Fermi surface are at 300 K, without spin–orbit coupling. The plasma frequency is Drude's, unscreened. All electrons are taken to have one mean free path λ, which isn't calculated. Correlations that make electrons heavier are left out.", "These are the figures of the magnetic order that is given, and can change much with that order.", "The remaining notes are on the crystal's structure and ground state.", "A real form can lie above another if it is made at high pressure or temperature. DFT can also misrank two forms, as r²SCAN puts rutile above anatase, and hcp Co above bcc.", "r²SCAN+rVV10 can give a metal moments that are too large, or that the real one lacks, and can choose the wrong order."], "caution": "The crystal's structure or ground state is in some doubt; see the notes after the results.", "values": {"plasma_frequency_eV": 3.45, "rms_fermi_velocity_1e5_m_per_s": 5.03, "resistivity_times_mean_free_path_1e-16_ohm_m2": 22.2, "spin_polarisation_of_current_percent": 23}, "structure": {"cell": {"a": 3.933}, "sites": [["Th", "1a", 0, 0, 0], ["Bi", "1b", 0.5, 0.5, 0.5]], "relaxed_in": "r²SCAN+rVV10", "starting_structure": "a calculated one from the Materials Project"}, "ground_state": {"method": "r²SCAN+rVV10", "program": "dft", "energy_above_hull_meV_per_atom": 77, "magnetic_order": "ferromagnetic", "kind_of_order_is_decided_in_this_method": false}, "notes_on_the_results": {"notes": ["The mean plasma frequency is 2.71 eV for the majority spin and 2.13 eV for the minority spin, which add in squares. In these sums the two spins have 0.25 and 0.29 states per eV and atom, with root-mean-square velocities of 5.80 and 4.24 × 10⁵ m/s. With one relaxation time, the current's spin polarisation is 23%, in favour of the majority spin.", "The remaining notes are on the crystal's structure and ground state.", "Another structure of this formula, one built by analogy with a form of CeBi, in space group Fm-3m, lies 60 meV per atom below the crystal.", "The magnetic order is undecided, since the lowest states are too close to rank with confidence."]}, "run_times": {"this_property": ["r²SCAN+rVV10 single point with band energies, 3 runs (2 atoms, 3,456 k-points, spin-polarised): from 15 s (bands at 60 k-points) to 23 s (bands at 320 k-points) on 4 vCPUs (AMD EPYC), summing to 56 s.", "BoltzTraP2, band interpolation and Boltzmann transport, 2 runs (2 atoms, 6 bands): 9 s (60 irreducible k-points) and 9 s (140 irreducible k-points) on 4 vCPUs (AMD EPYC).", "Together these used 4.9 vCPU-minutes."]}}